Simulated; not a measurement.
{"formula": "ReCO4N3H6", "space_group": "P-1", "property": "refractive index and optical absorption", "method": {"name": "r²SCAN+rVV10 by independent particles, moved to HSE06's gap, without excitons, local fields, phonons or spin–orbit coupling", "program": "dft", "known_error": "In our tests on three crystals of molecules or rare-gas atoms the refractive index was 6 to 9% too high, partly because their relaxed cells are denser than the measured ones."}, "notes": ["If p, d or f levels of Re form a band edge, spin–orbit coupling mixes them, which can brighten a weak or forbidden transition, though not one that parity forbids, and can shrink the spread between polarisations.", "The onsets rest on HSE06's gap, which is too narrow in such crystals, and leave out excitons, which lower a real edge and so take back much of that error, or reverse it. In our two tests, that gap lay 0.3 and 0.4 eV above the measured edge of absorption.", "Coordinates of k are in the reciprocal axes of the conventional cell.", "The remaining notes are on the crystal's structure and ground state.", "In a crystal of molecules, the gap in r²SCAN+rVV10 was typically 35 to 45% narrower than by G₀W₀ in our tests."], "structure": {"cell": {"a": 4.854, "b": 7.665, "c": 8.421, "alpha": 73.88, "beta": 88.98, "gamma": 80.75}, "sites": [["Re", "2i", 0.0039, 0.2564, 0.1825], ["C", "2i", 0.4508, 0.7528, 0.3225], ["O", "2i", 0.0655, 0.9649, 0.7351], ["O", "2i", 0.1242, 0.6595, 0.0195], ["O", "2i", 0.1394, 0.6067, 0.6946], ["O", "2i", 0.3617, 0.2455, 0.1845], ["N", "2i", 0.2729, 0.6337, 0.3553], ["N", "2i", 0.4509, 0.1921, 0.556], ["N", "2i", 0.467, 0.1816, 0.8314], ["H", "2i", 0.1764, 0.6088, 0.2603], ["H", "2i", 0.1912, 0.6043, 0.4694], ["H", "2i", 0.309, 0.1054, 0.5829], ["H", "2i", 0.3089, 0.1078, 0.8482], ["H", "2i", 0.4832, 0.7622, 0.0798], ["H", "2i", 0.4968, 0.7547, 0.5622]], "relaxed_in": "r²SCAN+rVV10", "starting_structure": "a measured one from the Crystallography Open Database"}, "values": {"refractive_index_at_long_wavelengths": 1.8, "electronic_permittivity": 3.23, "refractive_index_at_589_nm": 1.83, "refractive_index_at_589_nm_by_polarisation": {"at 50° from b": 1.75, "at 40° from a": 1.87, "at 3° from c": 1.87}, "birefringence_at_long_wavelengths": 0.119, "birefringence_at_589_nm": 0.125, "abbe_number": 33, "onset_of_direct_absorption_at_1_per_μm_eV": 5.09, "onset_above_band_gap_eV": 0.06, "onset_of_direct_absorption_at_10_per_μm_eV": 5.87, "direct_absorption_at_589_nm_per_μm": 0, "efficiency_of_an_ideal_solar_cell_0.5_μm_thick_by_direct_absorption_percent": 0.0}, "ground_state": {"method": "r²SCAN+rVV10", "program": "dft", "energy_above_hull_meV_per_atom": 21, "magnetic_order": "none"}, "notes_on_the_results": {"notes": ["Every transition is moved up by 1.04 eV, which makes the least direct gap 5.05 eV, as in HSE06. The band gap in HSE06 is 5.02 eV, and without phonons nothing is absorbed between the two.", "The transition across r²SCAN+rVV10's least direct gap, at the zone-boundary point k = (0.5, 0.5, 0.5), is weak: its Kane energy 2|p|²/m is 0.04 eV, as a mean over polarisations. That is summed over the 2 transitions within about 0.03 eV of the lowest. The first transition at that point whose mean Kane energy is 1 eV or more lies 0.95 eV higher.", "Some polarisation reaches 1 per μm at 5.06 eV, and at 5.16 eV all of them do, a spread of 0.10 eV. The first polarisation lies at 34° from a and the last at 47° from b, 82° apart.", "Up to 12 eV, the mean ε₂, smoothed by 0.1 eV, has 5 peaks, of which the lowest in energy and the most prominent are 5.9 at 6.3 eV, 2.9 at 7.5 eV, 3.6 at 8.3 eV and 4.2 at 10.2 eV."]}, "run_times": {"this_property": ["HSE06 single point with band energies (30 atoms, 24 k-points, bands at 4 k-points): 17 s on 16 vCPUs (AMD EPYC).", "r²SCAN+rVV10 single point with independent-particle optics (30 atoms, 72 k-points, 36-point k-mesh for the optics, 147 bands, k·p interpolation between the k-points): 30 s on 16 vCPUs (AMD EPYC).", "r²SCAN+rVV10 single point with independent-particle optics (30 atoms, 72 k-points, 1 k-point for the optics, 56 empty bands): 22 s on 16 vCPUs (AMD EPYC).", "Together these used 18 vCPU-minutes."]}}